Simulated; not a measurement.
{"formula": "Ti2V4Ga3N3", "space_group": "C2/c", "property": "relaxed structure and formation energy", "method": {"name": "r²SCAN", "program": "dft", "known_error": "On magnetic metals in our tests, it missed measured formation enthalpies by 0.08 eV per atom and volumes by 2% on average. Its competing phases and elements may have used any of our builds. Put on one zero, their energies agreed within 0.13 meV per atom in nine of ten, but about one magnetic run in fifty ended in another state."}, "notes": ["A learned potential took the relaxation's first steps, and DFT finished it. No distortion of lower symmetry was looked for, except any that an order of spins or orbitals brings, so the crystal may be unstable against one.", "The hull is built from a list of measured and predicted phases of these elements, in the same method. Most of those were relaxed by a learned potential and then loosely by DFT, which in a few left the potential's cell as it was.", "In our tests the cohesive energies of 22 transition metals missed by 0.4 eV per atom on average, and a compound carries its elements' errors in proportion.", "The states at the Fermi level are averaged over about 0.1 eV.", "A label such as V1 counts that element's sites, in the structure's order.", "Our list of phases has no other structure of this formula, so none was compared."], "caution": "Some of these results are doubtful; see the notes after them.", "values": {"formation_energy_eV_per_atom": -1.032, "energy_above_hull_meV_per_atom": 18, "cohesive_energy_eV_per_atom": 5.28, "band_gap_eV": 0.0, "states_at_fermi_level_per_eV_per_atom": 0.35, "unenhanced_sommerfeld_coefficient_mJ_per_K2_per_mol_of_atoms": 0.83, "density_g_per_cm3": 6.29, "volume_Å3_per_atom": 12.12, "magnetic_order": "antiferromagnetic", "kind_of_order_is_decided_in_this_method": true, "net_moment_μB_per_formula_unit": 0.0, "dimensions_of_bonding": 3, "is_polar": false, "nearest_neighbours_Å": {"V–N": 2.01, "Ti–N": 2.05, "V–Ga": 2.7}, "neighbours": {"Ti": "3 N (2 at 2.05 and 1 at 2.08 Å), 3 Ga (1 at 2.74 and 2 at 2.75 Å), 8 V (2 at 2.81, 4 at 2.96 and 2 at 2.97 Å) and 1 Ti at 2.92 Å", "V1 and V2": "3 N at 2.01 to 2.02 Å, 5 V at 2.69 to 2.98 Å, 3 Ga at 2.70 Å and 4 Ti at 2.81 to 2.97 Å", "Ga1 and Ga2": "4 V at 2.70 Å, 2 Ti at 2.74 to 2.75 Å and 6 Ga (4 at 2.83 to 2.84 and 2 at 3.23 to 3.24 Å)", "N1 and N2": "4 V at 2.01 to 2.02 Å and 2 Ti at 2.05 to 2.08 Å [NV₄Ti₂ octahedron, angles 83 to 96°]"}, "lowest_mixture_of_other_formulas": [{"formula": "V2N", "space_group": "P-31m", "share_of_atoms": 0.375, "formation_energy_eV_per_atom": -1.094, "structure_is_from": "the Materials Project"}, {"formula": "GaTi4N3", "space_group": "P6_3/mmc", "share_of_atoms": 0.333, "formation_energy_eV_per_atom": -1.653, "structure_is_by_analogy": true}, {"formula": "V2Ga5", "space_group": "P4/mbm", "share_of_atoms": 0.292, "formation_energy_eV_per_atom": -0.305, "structure_is_from": "the Materials Project"}], "energy_above_that_mixture_meV_per_atom": 18}, "structure": {"cell": {"a": 8.88, "b": 5.132, "c": 13.102, "beta": 103.05}, "sites": [["Ti", "8f", 0.0528, 0.0832, 0.9076], ["V", "8f", 0.1108, 0.4184, 0.0819], ["V", "8f", 0.222, 0.4161, 0.4182], ["Ga", "4e", 0, 0.5519, 0.25], ["Ga", "8f", 0.1819, 0.0989, 0.2497], ["N", "4c", 0.25, 0.25, 0], ["N", "8f", 0.0812, 0.2441, 0.5]], "relaxed_in": "r²SCAN", "before_relaxation": {"source": "a calculated one from the Open Quantum Materials Database", "space_group": "C2/c", "cell": {"a": 8.841, "b": 5.114, "c": 13.166, "beta": 102.97}, "sites": [["Ti", "8f", 0.0524, 0.0832, 0.9067], ["V", "8f", 0.1107, 0.4181, 0.0816], ["V", "8f", 0.222, 0.4165, 0.4183], ["Ga", "4e", 0, 0.5525, 0.25], ["Ga", "8f", 0.1822, 0.1006, 0.2496], ["N", "4c", 0.25, 0.25, 0], ["N", "8f", 0.0823, 0.2469, 0.5]]}}, "notes_on_the_results": {"notes": ["Through its 3 N, Ti shares edges with 1 Ti and 2 V, and corners with 1 Ti (Ti–N–Ti 180°) and 8 V. Through its 3 N, each V shares edges with 1 Ti and 2 V, and corners with 4 Ti and 5 V (V–N–V 94 to 180°). That count leaves out Ga.", "The formation energy is relative to ω-Ti (lower in r²SCAN than its usual form), bcc V, α-Ga and N₂ molecules.", "Only some starts reach its moments, and DFT often gives such a metal moments that the real one lacks, so this one's may not be real."]}, "run_times": {"relaxation_and_ground_state": ["The learned potential PET-OMat, first guess at the structure, which DFT may not use (24 atoms): 10 s on 4 vCPUs (AMD EPYC).", "r²SCAN single point, 2 runs (24 atoms, 36 k-points, spin-polarised): 31 to 38 s each on 4 vCPUs (AMD EPYC).", "r²SCAN single point, 59 runs: from 9 s to 3.1 min (both of those: 24 atoms, 120 k-points, spin-polarised, light settings) on 16 vCPUs, summing to 71 min.", "r²SCAN relaxation, 4 runs (6 steps): from 24 s (24 atoms, 144 k-points) to 2.5 min (48 atoms, 72 k-points, spin-polarised) on 16 vCPUs, summing to 4.8 min.", "r²SCAN single point with band energies (24 atoms, 300 k-points, bands at 219 k-points, spin-polarised): 3.4 min on 16 vCPUs (Intel Xeon).", "Together these used 21 vCPU-hours."]}}